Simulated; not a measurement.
{"formula": "SrIr3Cu2", "space_group": "P6/mmm", "property": "plasma frequency and Fermi velocity", "method": {"name": "r²SCAN", "program": "The DFT code and BoltzTraP2 26.3.1", "known_error": "In our tests on 28 metals, its plasma frequencies missed the measured ones by 13% in the median and were mostly too high, most of all in the magnets Fe and FeSn, at 1.7 and 2.6 times the measured."}, "notes": ["BoltzTraP2 interpolated the bands from 198 irreducible k-points. The sums over the Fermi surface are at 300 K, without spin–orbit coupling. The plasma frequency is Drude's, unscreened. All electrons are taken to have one mean free path λ, which isn't calculated. Correlations that make electrons heavier are left out.", "These are the figures of the magnetic order that is given, and can change much with that order.", "The remaining notes are on the crystal's structure and ground state.", "The magnetic orders were compared without spin–orbit coupling, which is strong on Ir, and can change which is lowest."], "caution": "The crystal's structure or ground state is in some doubt; see the notes after the results.", "values": {"plasma_frequency_eV": 3.35, "rms_fermi_velocity_1e5_m_per_s": 3.34, "resistivity_times_mean_free_path_1e-16_ohm_m2": 16.1, "lowest_plasma_frequency_eV": 2.06, "highest_plasma_frequency_eV": 3.84, "resistivity_times_mean_free_path_along_best_axis_1e-16_ohm_m2": 12.5, "resistivity_times_mean_free_path_along_worst_axis_1e-16_ohm_m2": 38.5}, "structure": {"cell": {"a": 5.305, "c": 4.124}, "sites": [["Sr", "1a", 0, 0, 0], ["Ir", "3g", 0.5, 0, 0.5], ["Cu", "2c", "1/3", "2/3", 0]], "relaxed_in": "r²SCAN", "starting_structure": "a calculated one from the Alexandria database"}, "ground_state": {"method": "r²SCAN", "program": "dft", "energy_above_hull_meV_per_atom": 64, "magnetic_order": "antiferromagnetic"}, "notes_on_the_results": {"notes": ["The plasma frequency is 3.84 eV in the ab plane and 2.06 along c, with a root mean square of 3.35. On their own k-mesh, these sums have 0.64 states per eV and atom at the Fermi level.", "The resistivity times λ is 12.5 × 10⁻¹⁶ Ω m² in the ab plane and 38.5 along c, with a harmonic mean of 16.1.", "The remaining notes are on the crystal's structure and ground state.", "DFT often gives a metal weak moments that the real one lacks, so this one's may not be real.", "Spin–orbit coupling takes the ground state's largest spin moment from 0.47 to 0.28 μB."]}, "run_times": {"this_property": ["r²SCAN single point with band energies, 5 runs (12 atoms, 600 k-points, spin-polarised): from 25 s (bands at 48 k-points) to 56 s (bands at 320 k-points) on 16 vCPUs (AMD EPYC), summing to 3.4 min.", "BoltzTraP2, band interpolation and Boltzmann transport, 3 runs (12 atoms, 30 bands): from 5 s (48 irreducible k-points) to 8 s (198 irreducible k-points) on 4 vCPUs (Intel Xeon), summing to 20 s.", "Together these used 56 vCPU-minutes."]}}